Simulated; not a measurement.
{"formula": "Cs2PbBr3F", "space_group": "Immm", "property": "refractive index and optical absorption", "method": {"name": "r²SCAN with spin–orbit coupling, by independent particles, with the shift that would give HSE06's gap without the coupling, and without excitons, local fields or phonons", "program": "dft", "known_error": "In our tests it missed 15 measured gaps of compounds of Tl, Pb or Bi by 0.4 eV on average, mostly too low, and eight refractive indices were 4% too high."}, "notes": ["Each transition is smeared by 0.1 eV, which limits how well an onset is placed.", "If this is a halide perovskite, its gap with the coupling is far too narrow: in our tests by 0.5 eV with germanium, and in static cubic cells by 1.1 to 2.1 with tin and 1.5 with lead.", "The remaining notes are on the crystal's structure and ground state.", "Without spin–orbit coupling, the gap in r²SCAN+rVV10 of a halide of Tl or Pb is typically about 10% too narrow.", "With spin–orbit coupling a gap in r²SCAN+rVV10 is usually too narrow, so it needn't be nearer the real one than the gap without."], "values": {"refractive_index_at_long_wavelengths": 1.86, "electronic_permittivity": 3.47, "refractive_index_at_589_nm": 1.98, "refractive_index_at_589_nm_by_polarisation": {"along a": 1.78, "along b": 2.2, "along c": 1.95}, "birefringence_at_long_wavelengths": 0.26, "birefringence_at_589_nm": 0.42, "abbe_number": null, "onset_of_direct_absorption_at_1_per_μm_eV": 2.51, "onset_above_band_gap_eV": 0.0, "onset_of_direct_absorption_at_10_per_μm_eV": 3.66, "direct_absorption_at_589_nm_per_μm": 0, "efficiency_of_an_ideal_solar_cell_0.5_μm_thick_by_direct_absorption_percent": 12.3}, "structure": {"cell": {"a": 4.744, "b": 5.906, "c": 18.714}, "sites": [["Cs", "4i", 0, 0, 0.3539], ["Pb", "2a", 0, 0, 0], ["Br", "2d", 0.5, 0, 0.5], ["Br", "4i", 0, 0, 0.1636], ["F", "2b", 0, 0.5, 0.5]], "relaxed_in": "r²SCAN+rVV10", "starting_structure": "a calculated one from the Alexandria database"}, "ground_state": {"method": "r²SCAN+rVV10", "program": "dft", "energy_above_hull_meV_per_atom": 63, "magnetic_order": "none"}, "notes_on_the_results": {"notes": ["Every transition is moved up by 0.40 eV, which without the coupling would make the least direct gap 3.26 eV, as in HSE06. The coupling narrows r²SCAN's least direct gap by 0.76 eV, to 2.11 eV, which the shift makes 2.51 eV. It narrows r²SCAN's band gap by 0.76 eV, and the same change turns the 3.26 eV in HSE06 into 2.51 eV.", "Some polarisation reaches 1 per μm at 2.51 eV, and at 3.00 eV all of them do, a spread of 0.50 eV. By axis, it is first reached at 2.51 eV along a, 2.51 eV along b and 3.00 eV along c.", "Up to 10 eV, the mean ε₂, smoothed by 0.1 eV, has peaks of 1.5 at 3.9 eV, 2.8 at 5.3 eV, 2.4 at 6.5 eV and 3.1 at 9.0 eV.", "The mean index rises by 0.2021 from 656 to 486 nm, for an Abbe number of 4.9, which doesn't count, since the crystal absorbs at or near those wavelengths.", "Sunlight (AM1.5G) offers 6.1 mA/cm² above the band gap of 2.51 eV, of which a film 500 nm thick on a mirror, with no reflection at its front, absorbs 6.1. With only the radiative loss of a perfect absorber with that gap, a film's efficiency would be 12.3%.", "Without the coupling, by the same functional and shift, absorption would reach 1 per μm at 3.26 eV, which is at its band gap of 3.26 eV; the spread between polarisations would be 0.90 eV; the index at 589 nm would be 1.90; the Abbe number would be 14.5; a film's efficiency would be 2.5%."]}, "run_times": {"this_property": ["r²SCAN single point, 2 runs (7 atoms): 8 s (36 k-points) and 13 s (200 k-points) on 4 vCPUs (Intel Xeon).", "r²SCAN single point with band energies, 3 runs (7 atoms, 36 k-points): from 7 s (bands at 22 k-points) to 11 s (bands at 63 k-points) on 4 vCPUs (Intel Xeon), summing to 25 s.", "HSE06 single point with band energies (7 atoms, 40 k-points, bands at 3 k-points): 13 s on 16 vCPUs (Intel Xeon).", "r²SCAN+SOC single point with band energies (7 atoms, 36 k-points, with a search for the band edges over many further k-points): 9 s on 16 vCPUs (Intel Xeon).", "r²SCAN+SOC single point with independent-particle optics (7 atoms, 64 k-points, 4,096-point k-mesh for the optics, 150 bands): 8.7 min on 16 vCPUs (Intel Xeon).", "r²SCAN single point with independent-particle optics (7 atoms, 64 k-points, 4,096-point k-mesh for the optics, 75 bands): 67 s on 16 vCPUs (Intel Xeon).", "r²SCAN single point with independent-particle optics (7 atoms, 72 k-points, 75 bands, k·p interpolation between the k-points): 36 s on 4 vCPUs (Intel Xeon).", "Together these used 2.8 vCPU-hours."]}}